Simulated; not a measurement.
{"formula": "AgZnNiF6", "space_group": "C2/c", "property": "Bader charges", "method": {"name": "r²SCAN+U (U = 2.4 eV on Ni), with Bader's analysis of the density", "program": "our DFT code", "known_error": "In our tests on over 100 crystals, our DFT code's and VASP's mean charges of an element differed by 0.01 e in the median, and by about 0.3 e at most, in perchlorates, where our DFT code's match a calculation with all the electrons."}, "notes": ["A Bader charge is not an oxidation state: in a salt it's usually smaller, and in an alloy it also counts how the atoms share the space.", "Our own script averages the atoms' charges, and gives any maximum of the density on a bond between two like atoms of a non-metal or metalloid to those atoms.", "The remaining notes are on the crystal's structure and ground state.", "r²SCAN+U can choose the wrong magnetic order, or give one to a crystal that really has none."], "caution": "The crystal's structure or ground state is in some doubt; see the notes after the results.", "structure": {"cell": {"a": 5.152, "b": 9.213, "c": 9.528, "beta": 91.56}, "sites": [["Ag", "4a", 0, 0, 0], ["Zn", "4e", 0, 0.3167, 0.25], ["Ni", "4e", 0, 0.6482, 0.25], ["F", "8f", 0.1596, 0.4864, 0.363], ["F", "8f", 0.1832, 0.1534, 0.3682], ["F", "8f", 0.1872, 0.2013, 0.8585]], "relaxed_in": "r²SCAN+U (U = 2.4 eV on Ni)", "starting_structure": "a calculated one from the Alexandria database"}, "values": {"mean_charges_e": {"Ag": 1.3, "Zn": 1.52, "Ni": 1.51, "F": -0.72}, "mean_basin_volumes_Å3": {"Ag": 15.7, "Zn": 8.6, "Ni": 8.6, "F": 13.4}}, "ground_state": {"method": "r²SCAN+U", "program": "our DFT code", "energy_above_hull_meV_per_atom": 32, "magnetic_order": "ferrimagnetic", "kind_of_order_is_decided_in_this_method": false}, "notes_on_the_results": {"notes": ["The remaining notes are on the crystal's structure and ground state.", "The crystal's relaxation began in space group P-31c with 18 atoms in the primitive cell, and didn't keep that symmetry.", "The magnetic order is undecided, since the lowest states are too close to rank with confidence.", "The gap depends on the order: in r²SCAN+U and on the same k-points, another state, with opposed spins and no net moment, has a gap that is 0.15 eV wider.", "The crystal has moments on Ag, which has no U, and in our tests on such compounds the gap in r²SCAN+U was typically a third of HSE06's."]}, "run_times": {"this_property": ["Our DFT code, r²SCAN+U single point with Bader charges (36 atoms, 90 k-points, spin-polarised): 1.8 min on 16 vCPUs (AMD EPYC)."]}}